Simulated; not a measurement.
{"title": "A matched pair for the selective deposition of Ru: Ru(PhEt)(Et-chd), with SiMe₃(NMe₂) as the inhibitor, on Cu(111) and on SiOCH", "precursor": "Ru(PhEt)(Et-chd) [(1-ethyl-1,4-cyclohexadiene)(ethylbenzene)ruthenium]", "inhibitor": "SiMe₃(NMe₂) [(dimethylamino)trimethylsilane]", "co-reactant": "H₂ [hydrogen]", "series": ["Selective deposition: each precursor, after SiMe₃(NMe₂) [(dimethylamino)trimethylsilane], on two surfaces. The first is bare Cu(111), and the second is methylated amorphous SiO₂ (a model of SiOCH), with 2.8 Si–CH₃ and 1.4 OH per nm²", "Selective deposition: Ru(PhEt)(Et-chd) [(1-ethyl-1,4-cyclohexadiene)(ethylbenzene)ruthenium], after each inhibitor, on two surfaces. The first is bare Cu(111), and the second is methylated amorphous SiO₂ (a model of SiOCH), with 2.8 Si–CH₃ and 1.4 OH per nm²"], "method": "Plane-wave PAW DFT, on periodic slabs. Learned potentials quenched any glass and proposed the poses and paths, and r²SCAN+rVV10 refined the lowest, so it gives the structures, bond lengths and charges. The other functionals' energies are single points on those structures, with hybrids only where the slab has a gap. A lower pose or path may exist, and only a few sorts of first reaction were searched. On a layer those were up to three sorts at what is left of the surface, and one attack on the inhibitor.", "known_errors": "Such calculations failed our test of whether they predict a measured selectivity. A kinetic rule, which we fixed beforehand, turned their energies into a call of growth on one surface, on the other, or with no selectivity. It was right for 22 of 50 published cases (44%), where always saying “no selectivity” is right for 25. Of the 25 selective cases it got 6 and had 3 backwards, and it called 9 of the other 25 selective. Where all the functionals agreed it was right for 19 of 38. On 24 further cases it got 11, as does that same guess. This tests the slabs, the energies and that rule together, and says nothing of any one energy's accuracy. The simpler comparisons of rates that are given here weren't tested themselves, and neither they nor the methods' agreement should be read as a forecast of whether or where a film grows. Each surface is one small, ideal patch, which is taken to stay as it is. A rate is that of the most reactive site that was found, however scarce, so a face with few such sites can seem as reactive as one with many. Steps, grain boundaries, dirt, later reactions, the precursor's decomposition in the gas and the growth of nuclei are left out, so a ratio of first steps' rates isn't a film's selectivity. This method's transition states missed our check against measurements: r²SCAN+rVV10 put 18 of 19, mostly of small molecules on silicon and metals, lower against the gas than experiments do, and was off by 0.38 eV on average (76% of their mean size, or 3.7 decades in a rate at 250 °C), and rev-vdW-DF2 by 0.30 eV (59%). A second check judged r²SCAN+rVV10's mean errors by pass marks that we fixed beforehand. Its measurements are mostly of small molecules, and its desorptions mostly of weakly bound ones, near 200 K. The 55 free-energy barriers to desorption from metals were 22% off, mostly too high, which passes, but is no better than guessing one value for all (rev-vdW-DF2 was 30% off, mostly too low, and misses). Without Au and Ag r²SCAN+rVV10's error is 32%, which would miss. The 31 on bare oxides and graphite were 18% off, which passes (rev-vdW-DF2 was 29% off, and misses). The 20 prefactors of desorption were 1.5 decades off, mostly too high, which only just passes, but is no better than guessing one value for all. The 16 free-energy barriers to a first reaction on metals were 26% off, mostly too low, which misses (rev-vdW-DF2 was 26% off, mostly too low, and misses). The 14 free-energy barriers to a layer's decomposition on metals were 51% off, mostly too high, which misses, and is no better than guessing one value for all (rev-vdW-DF2 was 50% off, and misses). The worst was four times too high, in a perfect layer that left its fragments no free site, and 3 more layers gave no value. The 10 chances that a precursor reacts at a collision were 4.2 decades off, too high in 8, which misses, and is no better than guessing one value for all (rev-vdW-DF2 was 4.0 decades off, too high in 8, and misses). About half of those references are our estimates from the dose that saturates a face, whereas the calculation is for its best site. The 12 chances that H₂ or CH₄ reacts at a collision with a metal were 1.6 decades off, too high in 12, which passes (rev-vdW-DF2 was 1.0 decades off, too high in 10, and passes). The 43 full layers' densities were 27% off, which misses. On metals the outcome was right for 42 of 43 molecules that react on heating, and 18 of 27 that leave whole, which misses. Another 5 of its slowest cases hadn't ended. No rate was checked for a precursor of Mo, Ru or Hf, on a native oxide, or for any precursor on a layer. The SiOCH slab may not be in its lowest form. ", "definitions": "Energies are electronic ones, in eV, with no zero-point term. A binding energy, a top and a reaction energy count from the surface and the molecule apart, and are negative where they lie lower. A reaction's top is its highest saddle, or what stands in for one, and its products may lie higher still. Its barrier is that top above the whole molecule's bound state, as it's given. No barrier was searched between that state and the gas or a path's start, so the desorption barrier is taken as the binding's size. A reaction's values are those of the site where its path was followed, and its product may lie lower at another. A table of the fastest reaction's rates takes each method's own fastest at each temperature. But on a layer each reaction's way in from the gas was followed too, and gives the top where it's the harder step. A layer's loss counts from the intact layer, with any co-reactant apart. It's that of one of the better-held molecules, so a weaker one may go sooner, and the last ones later. A method that has no value for it is given r²SCAN+rVV10's in the fates. Those and the uptakes are a freshly dosed layer's, before any co-reactant. A star marks what is bound to the surface, and ·H a molecule or ligand that has taken up a hydrogen.", "rates": {"about": "Rates are by transition-state theory, from each named method's energies on r²SCAN+rVV10's structures, with a value for each temperature. The spread is the range of the methods' logarithms. rev-vdW-DF2 and optB88-vdW are close kin, so their agreement shows little. Gases are ideal, with their translation, rigid rotation, symmetry number and spin. Calculated vibrations are r²SCAN+rVV10's harmonic ones, of the whole molecule and of the surface's light atoms that it engages. A small imaginary one counts as real, and any under 50 cm⁻¹ is raised to that. Estimated vibrations come from a rule of ours, which turns a gas's rigid motions into soft vibrations and is fitted to calculated ones, so their prefactors are only typical ones. On 919 calculated states, most of them outside that fit, it misses the free energy's thermal part by 12% on average (about 13-fold in a rate at 280 °C), and by far more with bulky ligands, so it's shifted to match a like calculated state where there is one. For a bulky precursor that is bonded or reacting on an insulator's layer, that shift instead comes from fits of ours to how tightly its structure is held, made on about 4,000 calculated states. With each face left out in turn, they miss those states' thermal part by 5% on average (about threefold in a rate at 250 °C). They're less sure in the most crowded states, and at a top that is no saddle. Every site is taken to cover 0.2 nm², to match the calculated one, to ignore its neighbours and to trap each molecule that strikes it while it's empty. Desorption follows from that by detailed balance. “At once” marks a constant over kT/h, about 10¹³ s⁻¹, where this theory fails and no spread is given. A reaction's rate is how fast an unreacted site is converted for good, if that were its only reaction. A product can fall back until its by-product leaves, or until a further step uses it up, which is assumed to take a second. Only the time that a site spends unreacted is counted, so a rate can exceed that step's. A layer's group that leaves as a molecule counts as lost only once it's in the gas. An H atom that splits off an arriving molecule on a metal is assumed not to return. The rate includes the wait for a molecule, so it can't exceed the collisions, and methods that all reach that limit may still differ on the barrier. Tunnelling, other conformers and a weakly bound molecule's free gliding are left out, so the spread isn't the whole error. These are single steps on an ideal face, and not rates of growth.", "celsius": [150, 250, 350], "pressures_Pa": {"precursor": 10, "inhibitor": 100, "co-reactant": 100}}, "surfaces": {"Cu(111)": {"is": "bare Cu(111)", "work_function_eV": {"r²SCAN+rVV10": 4.94}}, "SiOCH": {"is": "methylated amorphous SiO₂ (a model of SiOCH), with 2.8 Si–CH₃ and 1.4 OH per nm²", "note": "This is one patch of 1.5 nm² of one glass, whose sites differ from each other and from other patches'. It has strained small rings, and hollows about 5 Å deep. Its methyls are all on top, where a real low-k film also has them inside, and often pores.", "slab's_band_edges_from_the_vacuum_eV": {"r²SCAN+rVV10": {"highest_filled": -7.73, "lowest_empty": -1.43}, "HSE06-D3(BJ)": {"highest_filled": -8.57, "lowest_empty": -1.24}}}}, "precursor_on_the_clean_surfaces": {"Cu(111)": {"cell": "1.48 nm², 108 atoms before the gas, 3×3 k-points and 510 eV", "whole_molecule": {"held_by": "no bond or hydrogen bond, going by distances", "shortest_distances_Å": {"its H to the face's Cu": 1.99}, "bader_charge_of_the_bound_molecule_e": 0.04, "binding_energy_eV": {"r²SCAN+rVV10": -1.29, "rev-vdW-DF2": -0.93, "optB88-vdW": -1.11, "spread": "0.36 eV (28%)"}, "vibrations": "calculated", "desorption": {"log10_prefactor_per_second_at_250_C": 17.7, "log10_rate_constant_per_second": {"r²SCAN+rVV10": [2.9, 5.8, 7.7], "rev-vdW-DF2": [7.2, 9.3, 10.6], "optB88-vdW": [5.1, 7.5, 9.1], "spread": [4.3, 3.5, 2.9]}}}, "fastest_reaction_by_r²SCAN+rVV10_at_250_C": {"equation": "Ru(PhEt)(Et-chd) → Ru(PhEt)* + Et-chd*", "doubts": ["Some of these results are doubtful; see the notes after them."], "sort": "scission of its Ru–Et-chd bond", "lengths_at_its_top_Å": {"Ru–C, parting": 2.18}, "bader_charge_of_the_gas's_atoms_at_its_end_e": 0.18, "barrier_eV": {"r²SCAN+rVV10": 1.01, "rev-vdW-DF2": 1.14, "optB88-vdW": 0.93, "spread": "0.21 eV (21%)"}, "reaction_energy_eV": {"r²SCAN+rVV10": -1.99, "rev-vdW-DF2": -1.41, "optB88-vdW": -1.74, "spread": "0.58 eV (29%)"}, "vibrations": "calculated", "log10_prefactor_per_second_at_250_C": 14.5, "notes_on_the_results": {"doubts": ["One of its bonds parts where no saddle was located, so its saddle is that of another stage.", "Its saddle is very loose, or another motion's."]}}, "other_reactions": [{"equation": "Ru(PhEt)(Et-chd) → Ru(Et-chd)* + PhEt*", "doubts": ["Some of these results are doubtful; see the notes after them."], "r²SCAN+rVV10": {"reaction_energy_eV": -1.65}, "notes_on_the_results": {"doubts": ["Its saddle is very loose, or another motion's."]}}, {"equation": "Ru(PhEt)(Et-chd) → C₁₆H₂₁Ru* + H*, by C–H scission", "doubts": ["Some of these results are doubtful; see the notes after them."], "r²SCAN+rVV10": {"reaction_energy_eV": -0.73}, "notes_on_the_results": {"doubts": ["Another proposed path, which might be lower, came to nothing in DFT."]}}, {"equation": "Ru(PhEt)(Et-chd) → RuC₈H₁₂* + C₈H₁₀*", "doubts": ["Its top is the highest structure on the lowest way through all that DFT's search calculated, and may be no true saddle.", "Some of these results are doubtful; see the notes after them."], "r²SCAN+rVV10": {"reaction_energy_eV": -1.7}, "notes_on_the_results": {"doubts": ["Its reaction energy is that of a lower form of the product, to which no way was calculated."]}}]}}, "inhibitor_on_the_clean_surfaces": {"Cu(111)": {"cell": "0.88 nm², 64 atoms before the gas, 4×4 k-points and 510 eV", "whole_molecule": {"held_by": "no bond or hydrogen bond, going by distances", "shortest_distances_Å": {"its N to the face's Cu": 2.36}, "its_most_stretched_bond": "Si–N, by 4%", "bader_charge_of_the_bound_molecule_e": 0.0, "binding_energy_eV": {"r²SCAN+rVV10": -0.93, "rev-vdW-DF2": -0.66, "optB88-vdW": -0.81, "spread": "0.27 eV (29%)"}, "vibrations": "calculated", "desorption": {"log10_prefactor_per_second_at_250_C": 18.0, "log10_rate_constant_per_second": {"r²SCAN+rVV10": [7.8, 9.7, 11.0], "rev-vdW-DF2": [11.0, 12.4, "at once"], "optB88-vdW": [9.2, 10.9, 12.0], "spread": [3.2, 2.7, null]}}}, "fastest_reaction_by_r²SCAN+rVV10_at_250_C": {"equation": "SiMe₃(NMe₂) → C₅H₁₄NSi* + H*, by C–H scission", "doubts": ["Some of these results are doubtful; see the notes after them."], "sort": "scission of one of its C–H bonds", "lengths_at_its_top_Å": {"C–H, parting": 2.1}, "bader_charge_of_the_gas's_atoms_at_its_end_e": -0.26, "barrier_eV": {"r²SCAN+rVV10": 0.96, "rev-vdW-DF2": 0.87, "optB88-vdW": 0.94, "spread": "0.09 eV (9%)"}, "top_eV": {"r²SCAN+rVV10": 0.03, "rev-vdW-DF2": 0.21, "optB88-vdW": 0.13, "spread": "0.18 eV"}, "reaction_energy_eV": {"r²SCAN+rVV10": -0.37, "rev-vdW-DF2": -0.09, "optB88-vdW": -0.17, "spread": "0.28 eV (76%)"}, "vibrations": "calculated", "log10_prefactor_per_second_at_250_C": 13.2, "notes_on_the_results": {"doubts": ["By r²SCAN+rVV10 at 250 °C its H could return within a second, so its rate holds only if that H is carried off."]}}, "log10_rate_of_the_fastest_reaction_per_site_per_second": {"r²SCAN+rVV10": [0.8, 0.7, 0.7], "rev-vdW-DF2": [-1.3, -1.0, -0.8], "optB88-vdW": [-0.3, -0.2, -0.1], "spread": [2.1, 1.7, 1.5]}, "other_reactions": [{"equation": "SiMe₃(NMe₂) → SiMe₃* + NMe₂*", "r²SCAN+rVV10": {"top_eV": 0.87, "reaction_energy_eV": -0.45}}]}, "SiOCH": {"cell": "1.45 nm², 109 atoms before the gas, 1×1 k-points and 540 eV", "whole_molecule": {"held_by": "1 hydrogen bond between its N and the face's H", "shortest_distances_Å": {"its N to the face's H": 1.68}, "bader_charge_of_the_bound_molecule_e": 0.08, "binding_energy_eV": {"r²SCAN+rVV10": -0.84, "rev-vdW-DF2": -0.79, "optB88-vdW": -0.98, "HSE06-D3(BJ)": -0.88, "ωB97M-V": -0.82, "spread": "0.19 eV (23%)"}, "vibrations": "calculated", "desorption": {"log10_prefactor_per_second_at_250_C": 18.2, "log10_rate_constant_per_second": {"r²SCAN+rVV10": [9.3, 11.0, 12.2], "rev-vdW-DF2": [9.9, 11.5, 12.6], "optB88-vdW": [7.6, 9.7, 11.0], "HSE06-D3(BJ)": [8.8, 10.6, 11.8], "ωB97M-V": [9.5, 11.2, 12.3], "spread": [2.3, 1.8, 1.6]}}}, "fastest_reaction_by_r²SCAN+rVV10_at_250_C": {"equation": "O–H* + SiMe₃(NMe₂) → O–SiMe₃* + HNMe₂", "sort": "exchange of its NMe₂ with the face's O–H", "lengths_at_its_top_Å": {"O–H, parting": 1.65, "H–N, forming": 1.05, "Si–O, forming": 2.31}, "barrier_eV": {"r²SCAN+rVV10": 0.56, "rev-vdW-DF2": 0.52, "optB88-vdW": 0.49, "HSE06-D3(BJ)": 0.58, "ωB97M-V": 0.5, "spread": "0.09 eV (16%)"}, "top_eV": {"r²SCAN+rVV10": -0.28, "rev-vdW-DF2": -0.27, "optB88-vdW": -0.49, "HSE06-D3(BJ)": -0.3, "ωB97M-V": -0.32, "spread": "0.22 eV (79%)"}, "reaction_energy_with_the_by_product_in_the_gas_eV": {"r²SCAN+rVV10": -1.0, "rev-vdW-DF2": -0.93, "optB88-vdW": -1.06, "HSE06-D3(BJ)": -1.07, "ωB97M-V": -1.02, "spread": "0.14 eV (14%)"}, "desorption_barrier_of_the_by_product_eV": {"r²SCAN+rVV10": 0.41, "rev-vdW-DF2": 0.4, "optB88-vdW": 0.57, "HSE06-D3(BJ)": 0.46, "ωB97M-V": 0.45, "spread": "0.17 eV (41%)"}, "vibrations": "calculated", "log10_prefactor_per_second_at_250_C": 11.9}, "log10_rate_of_the_fastest_reaction_per_site_per_second": {"r²SCAN+rVV10": [0.6, 0.3, 0.0], "rev-vdW-DF2": [0.5, 0.2, 0.0], "optB88-vdW": [3.0, 2.2, 1.7], "HSE06-D3(BJ)": [0.8, 0.4, 0.2], "ωB97M-V": [1.1, 0.6, 0.4], "spread": [2.5, 2.0, 1.7]}}}, "inhibitor_layers": {"Cu(111)": {"form": "a layer of SiC₅H₁₄N from SiMe₃(NMe₂), held by C–Cu bonds (SiMe₃(NMe₂) → SiC₅H₁₄N* + ½ H₂)", "height_Å": 6.2, "bonds_to_the_face": {"C–Cu": {"for_each_molecule": 1.5, "mean_Å": 2.17}, "N–Cu": {"for_each_molecule": 0.2, "mean_Å": 2.19}}, "share_of_the_face_hidden_from_above": 0.98, "widest_opening_from_above_Å": 0.5, "widest_opening_with_one_missing_Å": 5.2, "energy_of_adding_the_first_eV": {"r²SCAN+rVV10": -0.1, "rev-vdW-DF2": 0.21, "optB88-vdW": 0.15, "spread": "0.31 eV (310%)"}, "notes_on_the_results": {"doubts": ["By r²SCAN+rVV10 this form wouldn't be taken up in 100 s at 100 Pa and then stay for a second, between 100 and 300 °C, so the layer may not form.", "At 200 °C, with the inhibitor at 100 Pa and what it gives off at 0.1 Pa, this layer's free energy is about 2.2 eV a cell above that of the clean face, by r²SCAN+rVV10 and a lone molecule's thermal terms. So it would fill only with more of the inhibitor, or less of that gas."]}}, "SiOCH": {"form": "a layer of SiC₃H₉ from SiMe₃(NMe₂), held by Si–O bonds, in place of some of the face's H (SiMe₃(NMe₂) + H* → SiC₃H₉* + C₂H₇N)", "doubts": ["Some of these results are doubtful; see the notes after them."], "molecules_in_the_cell": 1, "molecules_per_nm2": 0.7, "height_Å": 3.1, "bonds_to_the_face": {"Si–O": {"for_each_molecule": 1.0, "mean_Å": 1.65}}, "share_of_the_face_hidden_from_above": 0.2, "widest_opening_from_above_Å": 10.4, "face's_protons_left_in_the_cell": {"O–H": 1}, "energy_of_adding_the_first_eV": {"r²SCAN+rVV10": -1.0, "rev-vdW-DF2": -0.94, "optB88-vdW": -1.09, "HSE06-D3(BJ)": -1.1, "ωB97M-V": -1.03, "spread": "0.16 eV (16%)"}, "loss_by_H₂": {"equation": "C₃H₉Si* + H₂ → C₃H₁₀Si + H*", "top_eV": {"r²SCAN+rVV10": 2.55, "rev-vdW-DF2": 2.48, "optB88-vdW": 2.53, "HSE06-D3(BJ)": 2.57, "ωB97M-V": 2.67, "spread": "0.19 eV (7%)"}, "reaction_energy_with_the_by_product_in_the_gas_eV": {"r²SCAN+rVV10": 1.37, "rev-vdW-DF2": 1.31, "optB88-vdW": 1.5, "HSE06-D3(BJ)": 1.38, "ωB97M-V": 1.38, "spread": "0.19 eV (14%)"}, "vibrations": "calculated", "log10_rate_per_molecule_per_second": {"r²SCAN+rVV10": [-27.3, -21.4, -17.4], "rev-vdW-DF2": [-26.5, -20.7, -16.8], "optB88-vdW": [-27.1, -21.2, -17.2], "HSE06-D3(BJ)": [-27.5, -21.5, -17.5], "ωB97M-V": [-28.8, -22.6, -18.4], "spread": [2.3, 1.9, 1.6]}}, "notes_on_the_results": {"doubts": ["The layer that we call full hides 20% of the face, not counting the face's own groups, and has an opening 10.4 Å wide. One more molecule can be added, and only our criterion on its energy stops the layer there."]}}}, "precursor_on_a_full_layer": {"Cu(111)": "It wasn't calculated, since this layer isn't shown to stay at any of these temperatures, by any of the methods.", "SiOCH": {"cell": "1.45 nm², with 121 atoms in the slab and its layer, 1×1 k-points and a cutoff of 540 eV", "doubts": ["Some of these results are doubtful; see the notes after them."], "not_searched": ["No attack on the inhibitor was searched, since none of the usual sorts suits it and this precursor.", "The clean face's reaction O–H* + Ru(PhEt)(Et-chd) → O–Ru(Et-chd)(PhEt·H)* wasn't searched here."], "whole_molecule": {"held_by": "no bond or hydrogen bond, going by distances", "shortest_distances_Å": {"its H to the face's O": 2.59}, "height_of_its_Ru_above_the_undisturbed_layer's_highest_heavy_atom_Å": 0.7, "bader_charge_of_the_bound_molecule_e": 0.01, "binding_energy_eV": {"r²SCAN+rVV10": -0.79, "rev-vdW-DF2": -0.76, "optB88-vdW": -1.1, "HSE06-D3(BJ)": -0.92, "ωB97M-V": -0.9, "spread": "0.34 eV (43%)"}, "vibrations": "estimated", "desorption": {"log10_prefactor_per_second_at_250_C": 19.1, "log10_rate_constant_per_second": {"r²SCAN+rVV10": [11.0, 12.5, "at once"], "rev-vdW-DF2": [11.4, 12.9, "at once"], "optB88-vdW": [7.3, 9.5, 11.1], "HSE06-D3(BJ)": [9.4, 11.3, 12.5], "ωB97M-V": [9.6, 11.5, 12.7], "spread": [4.1, 3.4, null]}}}, "fastest_reaction_by_r²SCAN+rVV10_at_250_C": {"equation": "O–H* + Ru(PhEt)(Et-chd) → O–Ru(PhEt)(Et-chd·H)*", "doubts": ["Some of these results are doubtful; see the notes after them."], "sort": "addition of the face's O–H to its Et-chd ligand and its Ru", "lengths_at_its_top_Å": {"O–H, parting": 1.4, "H–C, forming": 1.4, "Ru–O, forming": 2.31}, "barrier_eV": {"r²SCAN+rVV10": 2.14, "rev-vdW-DF2": 2.19, "optB88-vdW": 2.0, "HSE06-D3(BJ)": 2.29, "ωB97M-V": 2.39, "spread": "0.39 eV (18%)"}, "top_eV": {"r²SCAN+rVV10": 1.35, "rev-vdW-DF2": 1.43, "optB88-vdW": 0.89, "HSE06-D3(BJ)": 1.37, "ωB97M-V": 1.49, "spread": "0.60 eV (44%)"}, "reaction_energy_eV": {"r²SCAN+rVV10": -0.14, "rev-vdW-DF2": 0.04, "optB88-vdW": -0.48, "HSE06-D3(BJ)": -0.05, "ωB97M-V": -0.26, "spread": "0.52 eV (371%)"}, "vibrations": "estimated", "log10_prefactor_per_second_at_250_C": 12.8, "notes_on_the_results": {"doubts": ["By r²SCAN+rVV10 at 250 °C its product mostly falls back, so its rate rests on the assumed further step, and would be higher if that is quicker."]}}, "log10_rate_of_the_fastest_reaction_per_site_per_second": {"r²SCAN+rVV10": [-18.4, -16.0, -15.9], "rev-vdW-DF2": [-19.3, -17.7, -17.4], "optB88-vdW": [-13.0, -12.6, -13.1], "HSE06-D3(BJ)": [-18.6, -16.8, -16.6], "ωB97M-V": [-20.1, -16.7, -15.0], "spread": [7.1, 5.1, 4.3]}, "other_reactions": [{"equation": "Ru(PhEt)(Et-chd) → Ru(PhEt)* + Et-chd", "r²SCAN+rVV10": {"reaction_energy_with_the_by_product_in_the_gas_eV": 3.24}, "notes_on_the_results": {"doubts": ["It rises to its products, with no saddle.", "In the learned potential its products didn't keep the equation's bonds while they lay together on the surface, so only their energy apart is given."]}}], "notes_on_the_results": {"doubts": ["The bound precursor comes within 3.0 Å of its periodic image, so its energy includes that contact."]}}}, "precursor_on_a_layer_with_one_molecule_missing": {"Cu(111)": "It wasn't calculated, since this layer isn't shown to stay at any of these temperatures, by any of the methods.", "SiOCH": "The cell holds one molecule, so this is the clean surface."}, "comparison": {"about": "These are calculated steps on ideal slabs, and no forecast of whether or where a film grows, even where the methods agree. A rule that we built on such steps called 22 of 50 published cases of selective deposition rightly (44%), where always saying “no selectivity” gets 25. What follows comes from the same states as the rates above. The precursor's uptake is how often an empty site gains it for at least a second. Where the bound molecule stays that long, every collision is assumed to count, less any that a calculated saddle before that state turns back. Otherwise it's the collisions times the chance of its likeliest reaction that leaves its central atom there. It has a range where a product can fall back or carry that atom off, or where the whole molecule, if it ignored its neighbours, would fill most sites but leaves within a second, as the further step that uses that state up takes a second or no time. Where r²SCAN+rVV10 has a by-product leave within that second, its calculated exit is the further step, and gives no range. By our own criterion the inhibitor stays where a lone molecule takes the layer's form within 100 s at 100 Pa, and then can't return to the gas within a second. A form that loses an H to a metal, or an acidic one to a bare metallic nitride's N or a metal's adsorbed O (whose hop to the metal is assumed), stays instead unless it's over 0.2 eV uphill in free energy, with that H adsorbed or gone as H₂ at 0.1 Pa, and always where we lack the H's energy. The layer is then taken to be complete, unless heat removes one of its molecules, or takes one over the top of a scission on a metal (other than a β hydrogen's), within a second, which may only thin it, and the precursor then has no rate. Nor has it where a form that wouldn't last crosses such a top, or loses one of two fragments other than H, sooner than it returns to the gas. Otherwise, where no form stays the surface is taken to be clean, though a few molecules may still break there, and where only another form does, whose layer wasn't calculated, the precursor has no rate. A layer is full by our own cut-off on what a further molecule gains, and a missing molecule's site is as it was before the inhibitor came. Further bonds, cross-links and reactions of a molecule's leftover ligands are left out, and only a few sorts of loss were searched. A form that has given off a by-product is assumed not to return, though on a hydroxylated oxide it might, by taking a neighbouring OH's proton.", "the_inhibitor's_fate": {"Cu(111)": {"r²SCAN+rVV10": ["doesn't stay", "doesn't stay", "doesn't stay"], "rev-vdW-DF2": ["doesn't stay", "doesn't stay", "doesn't stay"], "optB88-vdW": ["doesn't stay", "doesn't stay", "doesn't stay"]}, "SiOCH": {"note": "These leave out its decomposition, which has no calculated rate.", "r²SCAN+rVV10": ["stays", "stays", "stays"], "rev-vdW-DF2": ["stays", "stays", "stays"], "optB88-vdW": ["stays", "stays", "stays"], "HSE06-D3(BJ)": ["stays", "stays", "stays"], "ωB97M-V": ["stays", "stays", "stays"]}}, "log10_of_the_precursor's_uptake_on_Cu(111)_over_that_on_SiOCH": {"without the inhibitor": {"r²SCAN+rVV10": ["11.5 to 13.6", "10.0 to 14.1", "8.8 to 14.5"], "rev-vdW-DF2": ["8.1 to 10.7", "6.4 to 11.0", "5.4 to 11.5"], "optB88-vdW": ["7.3 to 9.3", "6.5 to 10.7", "5.1 to 10.8"], "spread": [4.3, 3.6, 3.7]}}, "at_250_C": {"the inhibitor": "By r²SCAN+rVV10, on Cu(111) the inhibitor doesn't stay, and on SiOCH it stays. On SiOCH one more molecule would still lower the free energy, by about 0.4 eV, so a real layer may be denser, and may block better. On SiOCH the layer that we call full hides only 20% of the face, not counting any groups of the face's own. On SiOCH no rate is given for the layer's loss by heat.", "without the inhibitor": "By r²SCAN+rVV10, on Cu(111) the precursor is taken up by reacting (Ru(PhEt)(Et-chd) → Ru(PhEt)* + Et-chd*), at about 10^3 s⁻¹. On Cu(111) part of that reaction's way has no calculated top, so the rate may be too high. On SiOCH the precursor is taken up by reacting (O–H* + Ru(PhEt)(Et-chd) → O–Ru(PhEt)(Et-chd·H)* (one of its paths)), at under 10^-10 s⁻¹, or at about 10^-7 s⁻¹ if the product of another path (O–H* + Ru(PhEt)(Et-chd) → O–Ru(Et-chd)(PhEt·H)*), which can fall back, is used up at once. On SiOCH that reaction may have an easier way than the one that is given, so the rate may be too low. On SiOCH the uptake leaves out one more reaction, which has no sound top, and is probably slower. Its calculated uptake is at least tenfold faster on Cu(111) by all 3 methods."}}, "run_times": {"about": "Measured hours of all the calculations that this pair draws on, most of which other records share. A card is a GPU.", "programs": ["dft", "dft", "PET-MAD-S 1.6.0", "simple-dftd3 1.7"], "r²SCAN+rVV10": {"core_hours": 3369.82, "card_hours": 0.97}, "rev-vdW-DF2": {"core_hours": 206.42}, "optB88-vdW": {"core_hours": 315.0}, "HSE06-D3(BJ)": {"core_hours": 0.25, "card_hours": 0.18}, "ωB97M-V": {"core_hours": 0.68, "card_hours": 0.39}, "searches, and other runs": {"core_hours": 691.88, "card_hours": 0.22}}}